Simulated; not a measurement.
{"formula": "Mg2Pt3Zn", "space_group": "P-3m1", "property": "electric field gradients and quadrupole couplings", "method": {"name": "r²SCAN", "program": "dft", "known_error": "These runs use's own PAW data, which differ from the ground state's."}, "notes": ["The gradients are for atoms at rest. Vzz is the tensor's principal value of largest size. A coupling is the size of eQVzz/h, for the isotope's tabulated quadrupole moment Q (Stone, IAEA, INDC(NDS)-0833, 2021). A site's number counts its element's sites in the structure's order.", "Spin–orbit coupling is left out, which can move the gradients at and beside Pt. In our tests it moved some heavy elements' by next to nothing, and Bi's in Bi₂Se₃ by over half."], "caution": "Some of these results are doubtful; see the notes after them.", "structure": {"cell": {"a": 4.391, "c": 5.36}, "sites": [["Mg", "2d", "1/3", "2/3", 0.1669], ["Pt", "1a", 0, 0, 0], ["Pt", "2d", "1/3", "2/3", 0.6621], ["Zn", "1b", 0, 0, 0.5]], "relaxed_in": "r²SCAN", "starting_structure": "a calculated one from the Alexandria database"}, "values": {"sites": {"Mg": {"Vzz_1e21_V_per_m2": 0.03}, "Pt1": {"Vzz_1e21_V_per_m2": -4.34, "asymmetry": 0.0, "Vzz_axis": "along c (towards a neighbouring Zn)"}, "Pt2": {"Vzz_1e21_V_per_m2": 2.92, "asymmetry": 0.0, "Vzz_axis": "along c (towards a neighbouring Mg)"}, "Zn": {"Vzz_1e21_V_per_m2": -0.35, "asymmetry": 0.0, "isotope": "67Zn", "quadrupole_coupling_size_MHz": 1.02, "highest_NQR_line_MHz": 0.307}}}, "ground_state": {"method": "r²SCAN", "program": "dft", "energy_above_hull_meV_per_atom": 46, "magnetic_order": "none"}, "notes_on_the_results": {"notes": ["By Löwdin's projections in the DFT code, Pt1's d orbitals hold 9.41 electrons, and dxy + dx²−y² − (dxz + dyz)/2 − dz² is +0.03, with z along the axis of Vzz; Pt2's d orbitals hold 9.40 electrons, and dxy + dx²−y² − (dxz + dyz)/2 − dz² is −0.02, with z along the axis of Vzz. These counts move charge from anions to cations, so they compare only between sites with like neighbours, and to about 0.03 electron. A positive imbalance makes Vzz more positive, but uneven p orbitals, which aren't counted, often outweigh it.", "The gradient at Pt1 and Pt2 is what is left of large parts that cancel.", "At Mg and Zn, a coarser mesh of k-points may change the gradient by up to a quarter, or by 0.04 × 10²¹ V/m² where it is small.", "We haven't compared a gradient at Pt1 and Pt2 with measurement, so the known error doesn't cover it.", "At Mg the asymmetry comes out as 0.00, and 25Mg's coupling and highest NQR line as 0.122 and 0.037 MHz. Only Vzz is given as a value, and it shows only that the gradient is near zero, since in a metal so small a one may be mostly the k-mesh's noise.", "The remaining notes are on the crystal's structure and ground state.", "Another structure of this formula, one from Alexandria in space group Cmmm, lies 43 meV per atom below the crystal."]}, "run_times": {"this_property": ["r²SCAN single point with electric field gradients (6 atoms, 4,500 k-points): 44 s on 4 vCPUs (Intel Xeon).", "r²SCAN single point with electric field gradients on a coarser k-mesh as a check (6 atoms, 2,304 k-points): 18 s on 4 vCPUs (Intel Xeon).", "r²SCAN single point (6 atoms, 972 k-points): 16 s on 4 vCPUs (Intel Xeon).", "Together these used 5.2 vCPU-minutes."]}}